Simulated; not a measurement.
{"formula": "CuRuO4", "space_group": "P2_1/c", "property": "a calculation that gave no result", "of": {"calculation": "magnetocrystalline anisotropy", "settings": {"functional": "r2SCAN", "self-consistent": false}}, "method": {"name": "magnetocrystalline anisotropy, for the crystal as relaxed in r²SCAN+U (U = 3 eV on Cu)", "program": "dft"}, "notes": ["The remaining notes are on the crystal's structure and ground state.", "r²SCAN+U can choose the wrong magnetic order, or give one to a crystal that really has none."], "caution": "The crystal's structure or ground state is in some doubt; see the notes after the results.", "structure": {"cell": {"a": 5.317, "b": 4.486, "c": 5.532, "beta": 109.03}, "sites": [["Cu", "2a", 0, 0, 0], ["Ru", "2d", 0.5, 0, 0.5], ["O", "4e", 0.1816, 0.1974, 0.3943], ["O", "4e", 0.3503, 0.7171, 0.6776]], "relaxed_in": "r²SCAN+U (U = 3 eV on Cu)", "starting_structure": "a calculated one from the Alexandria database"}, "ground_state": {"method": "r²SCAN+U", "program": "dft", "energy_above_hull_meV_per_atom": 46, "magnetic_order": "ferrimagnetic", "kind_of_order_is_decided_in_this_method": false}, "notes_on_the_results": {"notes": ["The anisotropy is not settled, since the spins' response to spin–orbit coupling could not be solved.", "The remaining notes are on the crystal's structure and ground state.", "The magnetic order is undecided, since the lowest states are too close to rank with confidence.", "The crystal comes out as a metal with its U, which suits insulators: a U favours moments, and an order of charges or orbitals that would open a gap can be missed.", "The ground state leaves out spin–orbit coupling, which is strong on Ru, and can change or remove the moments, and with them the order and any gap."]}, "run_times": {"this_calculation": ["r²SCAN single point with force-theorem magnetic anisotropy, stopped by an error (12 atoms, 350 k-points, spin-polarised): 54 s on 16 vCPUs (AMD EPYC)."]}}